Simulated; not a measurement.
{"material": "amorphous Sn₇₄Si₁₀Al₉W₇ oxide", "nominal_atomic_percent": {"Al": 2.98, "O": 66.94, "Si": 3.31, "Sn": 24.46, "W": 2.31}, "how_its_cells_were_made": "The learned potential PET-MAD-S 1.6 cooled 6 melts of about 99 atoms (starting temperature 3200 to 3700 K) at 70 to 82 K/ps, with its pressure corrected to DFT's, to 45% of their starting temperature, and then to 300 K in a few ps. VASP, in r²SCAN+rVV10 without spin, then relaxed each glass's atoms and volume at 0 K. Springs kept the hot anions from pairing. So fast a quench leaves more disorder than a real glass has, and the composition may really crystallise or unmix.", "cell": "Number 6 of 6. One cell's values scatter about the glass's.", "atoms_in_the_cell": {"Al": 4, "O": 66, "Si": 3, "Sn": 24, "W": 2}, "structure": {"method": "A learned potential's quench, last relaxed in r²SCAN+rVV10 by our DFT code.", "cubic_cell_side_angstrom": 10.895, "positions_angstrom": {"Al": [[3.84, 3.51, 5.64], [7.04, 7.42, 7.31], [4.22, 8.83, 7.07], [0.28, 4.1, 0.66]], "O": [[5.77, 3.98, 2.3], [7.21, 10.38, 4.61], [3.7, 0.23, 3.83], [7.35, 8.16, 1.03], [0.46, 5.4, 1.88], [6.92, 0.09, 1.58], [7.23, 6.92, 5.65], [5.3, 7.58, 7.82], [3.05, 8.29, 3.14], [9.77, 7.11, 0.74], [4.49, 1.77, 1.64], [0.67, 10.34, 9.61], [0.45, 7.2, 9.32], [10.48, 4.99, 4.16], [7.97, 3.96, 5.66], [3.53, 9.59, 8.67], [2.56, 1.86, 9.56], [10.75, 2.11, 8.89], [1.03, 4.69, 10.12], [8.95, 8.77, 9.77], [7.19, 2.82, 0.05], [7.68, 3.2, 8.4], [9.77, 10.78, 7.79], [10.09, 9.52, 5.32], [10.43, 9.9, 1.31], [5.62, 2.78, 6.21], [9.49, 0.39, 3.13], [2.96, 6.68, 9.33], [8.44, 2.87, 2.87], [1.07, 10.52, 3.32], [6.32, 9.82, 10.11], [4.47, 10.59, 6.61], [6.77, 5.55, 0.31], [0.28, 2.44, 3.51], [5.84, 9.04, 2.91], [5.03, 7.64, 0.31], [1.47, 0.85, 7.45], [7.78, 6.51, 8.61], [7.41, 0.81, 7.28], [5.29, 1.48, 9.03], [4.28, 5.26, 5.79], [3.05, 5.93, 0.99], [1.83, 3.44, 1.57], [8.72, 8.05, 3.36], [7.93, 5.67, 2.81], [7.58, 9.16, 7.33], [5.93, 1.7, 3.8], [10.5, 2.38, 0.69], [3.81, 3.23, 3.86], [2.0, 3.7, 5.43], [3.32, 2.65, 7.14], [1.87, 5.08, 7.82], [10.38, 3.05, 6.51], [1.82, 8.47, 0.61], [2.4, 5.83, 3.71], [2.03, 0.74, 1.18], [3.03, 7.52, 6.53], [5.2, 6.44, 3.2], [8.46, 1.61, 5.27], [4.38, 3.97, 10.87], [4.17, 9.91, 0.84], [5.32, 4.74, 8.31], [0.36, 7.68, 3.17], [9.31, 4.42, 0.16], [4.99, 8.47, 5.32], [8.69, 0.68, 10.22]], "Si": [[0.23, 0.51, 8.49], [1.43, 5.93, 9.21], [4.96, 2.65, 2.88]], "Sn": [[7.67, 4.13, 1.51], [2.81, 10.18, 2.38], [9.79, 6.37, 2.76], [3.47, 8.46, 10.3], [1.53, 4.04, 3.54], [3.08, 2.39, 0.44], [5.77, 3.31, 9.56], [1.29, 3.06, 7.25], [1.89, 6.98, 2.1], [7.93, 10.32, 8.97], [10.79, 8.75, 10.58], [6.89, 7.39, 3.8], [0.19, 0.97, 1.96], [4.95, 5.71, 1.19], [9.09, 2.57, 10.03], [8.64, 10.48, 6.11], [10.27, 9.41, 3.37], [3.95, 5.96, 7.67], [7.67, 1.02, 3.22], [8.16, 6.96, 10.44], [3.76, 6.95, 4.66], [3.59, 0.87, 8.14], [9.66, 3.25, 4.67], [5.22, 10.34, 4.67]], "W": [[6.1, 9.46, 1.01], [7.3, 2.63, 6.66]]}}, "density": {"method": "The volume that VASP's r²SCAN+rVV10 gave after the learned potential's quench.", "known_error": "It was 4% from the measured density (root mean square) in 45 oxide glasses and dense films.", "g_per_cm3": 5.73}, "thermal_conductivity": {"method": "Calculated by the harmonic theory of Allen and Feldman, in r²SCAN+rVV10 without spin, by our plane-wave PAW DFT code. That relaxed the cell's atoms again at its volume, to 0.003 eV/Å, and found its force constants by perturbation theory, at 500 eV and Γ. They were interpolated to 4×4×4 wavevectors, with the long-ranged forces of the Born charges. A mode's diffusivity sums its couplings to the others by the heat flux, and we gave that sum's delta function a Gaussian's standard deviation of 1.2 meV, which is four spacings of the lower half of the modes. The modes have Bose–Einstein statistics, and the structure is frozen at every temperature. Anharmonicity, the long free paths of sound waves, any electrons' heat and a film's interfaces are left out.", "known_error": "It usually reads low, and it failed its check on films. For about 55 bulk oxide glasses at room temperature, it gave a median 0.8 of the measured value, and 0.65 to 1.1 for eight in ten. About a quarter of those were measured as diffusivities, which we multiplied by our own heat capacities. For 19 oxide and nitride films the median was 0.8 too, but that range was 0.5 to 1.6, and it predicted the changes between one laboratory's films no better than assuming none. In–Zn and In–Ga–Zn oxides read 0.45 to 0.75, and no oxide of Hf or Zr could be checked. Other temperatures are nearly unchecked, and the cold values can be much lower still, as Si₃N₄'s was at 100 K.", "at_300_k_w_per_m_k": 0.671, "along_x_y_and_z_at_300_k_w_per_m_k": [0.672, 0.654, 0.686], "by_temperature_w_per_m_k": {"100 K": 0.359, "150 K": 0.479, "200 K": 0.565, "250 K": 0.626, "300 K": 0.671, "400 K": 0.727, "500 K": 0.759, "600 K": 0.779}}, "dielectric_response": {"method": "Perturbation theory in r²SCAN+rVV10 by our DFT code, on a shifted 2×2×2 mesh, with the ions' part from the harmonic modes at Γ. One soft mode can dominate that part in a cell.", "known_error": "These weren't themselves checked against measurements. In 356 oxide cells both constants were a median 2% above those of a method in VASP, whose static constant erred by about 25% against measured oxides. That one was 1.6 to 1.8 times too high for five of nine films with much La or Zr, and only 0.4 to 0.6 of the four highest measured constants, those of Nb₂O₅, SrTa₂O₆, LaLuO₃ and a bismuth borate.", "electronic_dielectric_constant": 3.8, "static_dielectric_constant": 12.9, "mean_born_charges_e": {"Al": 3.0, "O": -2.0, "Si": 3.39, "Sn": 4.11, "W": 5.54}}, "run_times": ["r²SCAN+rVV10 relaxation, perturbation theory with a field and Allen–Feldman sums in our DFT code (99 atoms): 545 s on 16 vCPUs (AMD EPYC)."]}